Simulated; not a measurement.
{"formula": "MgZr2C", "space_group": "R3m", "property": "plasma frequency and Fermi velocity", "method": {"name": "r²SCAN", "program": "The DFT code and BoltzTraP2 26.3.1", "known_error": "In our tests on 28 metals, its plasma frequencies missed the measured ones by 13% in the median and were mostly too high, most of all in the magnets Fe and FeSn, at 1.7 and 2.6 times the measured."}, "notes": ["BoltzTraP2 interpolated the bands from 2998 irreducible k-points. The sums over the Fermi surface are at 300 K, without spin–orbit coupling. The plasma frequency is Drude's, unscreened. All electrons are taken to have one mean free path λ, which isn't calculated. Correlations that make electrons heavier are left out.", "These are the figures of the magnetic order that is given, and can change much with that order."], "structure": {"cell": {"a": 3.329, "c": 23.891}, "sites": [["Mg", "3a", 0, 0, 0], ["Zr", "3a", 0, 0, 0.2181], ["Zr", "3a", 0, 0, 0.4474], ["C", "3a", 0, 0, 0.8324]], "relaxed_in": "r²SCAN", "starting_structure": "a calculated one from the Alexandria database"}, "values": {"plasma_frequency_eV": 2.85, "rms_fermi_velocity_1e5_m_per_s": 3.67, "resistivity_times_mean_free_path_1e-16_ohm_m2": 24.9, "lowest_plasma_frequency_eV": 1.43, "highest_plasma_frequency_eV": 3.34, "resistivity_times_mean_free_path_along_best_axis_1e-16_ohm_m2": 19.1, "resistivity_times_mean_free_path_along_worst_axis_1e-16_ohm_m2": 64.3}, "ground_state": {"method": "r²SCAN", "program": "dft", "energy_above_hull_meV_per_atom": 33, "magnetic_order": "antiferromagnetic"}, "notes_on_the_results": {"notes": ["The plasma frequency is 3.34 eV in the ab plane and 1.43 along c, with a root mean square of 2.85. On their own k-mesh, these sums have 0.44 states per eV and atom at the Fermi level.", "The resistivity times λ is 19.1 × 10⁻¹⁶ Ω m² in the ab plane and 64.3 along c, with a harmonic mean of 24.9.", "The remaining notes are on the crystal's structure and ground state.", "The crystal's relaxation began in space group Cm with 4 atoms in the primitive cell, and ended within 0.03 Å of the higher symmetry of space group R3m.", "The crystal lies 33 meV per atom above another structure of this formula, one from Alexandria in space group R-3m.", "Each spin is spread over several atoms or lies between them. The spin density's absolute value adds up to 0.45 μB per formula unit, and the moments within atomic spheres, without their signs, to 0.13. The state that counts as parallel spins has a net moment of 0.24 μB per formula unit, though part of that state's own spin density is opposed, so that its absolute value adds up to 0.43. DFT often gives a metal weak moments that the real one lacks, so this one's may not be real."]}, "run_times": {"this_property": ["r²SCAN single point with band energies, 5 runs (8 atoms, 1,600 k-points, spin-polarised): from 3.5 min (bands at 388 k-points) to 11 min (bands at 320 k-points) on 4 vCPUs (Intel Xeon), summing to 40 min.", "r²SCAN single point with band energies, 4 runs (8 atoms, 1,600 k-points, spin-polarised): from 82 s (bands at 999 k-points) to 3.0 min (bands at 1,000 k-points) on 16 vCPUs (Intel Xeon), summing to 9.9 min.", "BoltzTraP2, band interpolation and Boltzmann transport, 4 runs (8 atoms, 10 bands): from 4 s (388 irreducible k-points) to 64 s (2,998 irreducible k-points) on 4 vCPUs (AMD EPYC), summing to 83 s.", "Together these used 5.4 vCPU-hours."]}}